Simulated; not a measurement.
{"formula": "CaB2C2", "space_group": "I4/mcm", "property": "band gap", "method": {"name": "HSE06, without phonons or spin–orbit coupling, but for the values that name the coupling", "program": "dft", "known_error": "In our tests on 150 semiconductors to which it gave 1 to 4 eV, HSE06 missed the measured gap by 0.3 eV on average, and was up to about 1 eV too narrow in ionic ones."}, "notes": ["HSE06's band edges were sought on its k-mesh, at points where the ground state's bands lie at or near their edges, and where its own levels pointed to a narrower gap. So a place that symmetry doesn't fix is usually taken from those bands, and is only rough.", "Coordinates of k are in the reciprocal axes of the conventional cell."], "structure": {"cell": {"a": 5.345, "c": 7.391}, "sites": [["Ca", "4a", 0, 0, 0.25], ["B", "8h", 0.1386, 0.6386, 0], ["C", "8h", 0.3404, 0.8404, 0]], "relaxed_in": "r²SCAN", "starting_structure": "a calculated one from the Materials Project"}, "values": {"band_gap_eV": 1.0, "gap_type": "indirect", "valence_top_at": "near k = (0.3, 0.3, 0)", "conduction_bottom_at": "near k = (0, 0, 0.8)", "least_direct_gap_eV": 1.67, "least_direct_gap_at": "near k = (0, 0, 0.82)", "band_gap_with_spin_orbit_eV": 1.0}, "ground_state": {"method": "r²SCAN", "program": "dft", "energy_above_hull_meV_per_atom": 0, "band_gap_eV": 0.67, "magnetic_order": "none"}, "notes_on_the_results": {"notes": ["Spin–orbit coupling doesn't change the gap in r²SCAN on this structure, and so is taken not to change HSE06's."]}, "run_times": {"this_property": ["HSE06 single point with band energies (10 atoms, 5×5×5 k-mesh, bands at 6 k-points): 41 s on 16 vCPUs (AMD EPYC).", "r²SCAN+SOC single point with band energies (10 atoms, 5×5×5 k-mesh, with a search for the band edges): 11 s on 16 vCPUs (AMD EPYC).", "Together these used 14 vCPU-minutes.", "Of these, the runs added for a study of the band edges with spin–orbit coupling used 2.9 vCPU-minutes."]}}